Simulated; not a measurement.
{"formula": "AgCrCl6", "space_group": "C2/m", "property": "relaxed structure and formation energy", "method": {"name": "r²SCAN+U+rVV10 (U = 1 eV on Cr)", "program": "dft", "known_error": "On oxides and halides with a U in our tests, it missed measured formation enthalpies by 0.03 eV per atom and volumes by 2% on average. Its competing phases and elements may have used any of our builds. Put on one zero, their energies agreed within 0.13 meV per atom in nine of ten, but about one magnetic run in fifty ended in another state."}, "notes": ["A learned potential took the relaxation's first steps, and DFT finished it. No distortion of lower symmetry was looked for, except any that an order of spins or orbitals brings, so the crystal may be unstable against one.", "The hull is built from a list of measured and predicted phases of these elements, in the same method. Most of those were relaxed by a learned potential and then loosely by DFT, which in a few left the potential's cell as it was.", "The energies of the metals with a U, and of O₂, F₂ and Cl₂, each have a shift that is fitted to measured formation enthalpies.", "The states at the Fermi level are averaged over about 0.1 eV.", "A label such as Cl1 counts that element's sites, in the structure's order.", "The formation energy is relative to fcc Ag, Cr's fitted energy and Cl₂'s fitted energy.", "Our list of phases has no other structure of this formula, so none was compared.", "r²SCAN+U+rVV10 can choose the wrong magnetic order, or give one to a crystal that really has none."], "caution": "Some of these results are doubtful; see the notes after them.", "structure": {"cell": {"a": 6.255, "b": 10.249, "c": 6.284, "beta": 114.37}, "sites": [["Ag", "2a", 0, 0, 0], ["Cr", "2d", 0, 0.5, 0.5], ["Cl", "4i", 0.2826, 0, 0.7186], ["Cl", "8j", 0.2493, 0.3384, 0.7471]], "relaxed_in": "r²SCAN+U+rVV10 (U = 1 eV on Cr)", "before_relaxation": {"source": "a calculated one from the Alexandria database", "space_group": "C2/m", "cell": {"a": 6.548, "b": 11.547, "c": 6.528, "beta": 115.96}, "sites": [["Ag", "2a", 0, 0, 0], ["Cr", "2d", 0, 0.5, 0.5], ["Cl", "4i", 0.2965, 0, 0.699], ["Cl", "8j", 0.2369, 0.3555, 0.7403]]}}, "values": {"formation_energy_eV_per_atom": -0.819, "energy_above_hull_meV_per_atom": 79, "band_gap_eV": 0.0, "states_at_fermi_level_per_eV_per_atom": 0.4, "unenhanced_sommerfeld_coefficient_mJ_per_K2_per_mol_of_atoms": 0.94, "density_g_per_cm3": 3.37, "volume_Å3_per_atom": 22.94, "magnetic_order": "ferromagnetic", "kind_of_order_is_decided_in_this_method": false, "net_moment_μB_per_formula_unit": 2.23, "dimensions_of_bonding": 2, "is_polar": false, "nearest_neighbours_Å": {"Cr–Cl": 2.3, "Ag–Cl": 2.38}, "neighbours": {"Ag": "6 Cl (4 at 2.38 and 2 at 2.97 Å) [AgCl₆ octahedron, uneven bonds]", "Cr": "6 Cl (2 at 2.30 and 4 at 2.36 Å) [CrCl₆ octahedron]", "Cl1": "1 Cr at 2.30 Å and 1 Ag at 2.97 Å (Cr–Cl–Ag 180°)", "Cl2": "1 Cr at 2.36 Å and 1 Ag at 2.38 Å (Cr–Cl–Ag 91°)"}, "shortest_distances_of_other_pairs_Å": {"Ag–Cr": 3.4}, "lowest_mixture_of_other_formulas": [{"formula": "CrCl3", "space_group": "R-3", "share_of_atoms": 0.5, "formation_energy_eV_per_atom": -1.428, "structure_is_from": "the Materials Project"}, {"formula": "Ag3Cl5", "space_group": "C2/m", "share_of_atoms": 0.333, "formation_energy_eV_per_atom": -0.551, "structure_is_by_analogy": true}, {"formula": "Cl2", "share_of_atoms": 0.167}], "energy_above_that_mixture_meV_per_atom": 79}, "notes_on_the_results": {"notes": ["Through its 6 Cl, Ag shares edges with 2 Cr, and corners with 2 Cr. Through its 6 Cl, Cr shares edges with 2 Ag, and corners with 2 Ag.", "The strongest bonds, judged by their lengths, form layers, and the shortest contact between those is Cl–Cl at 3.48 Å.", "The magnetic order is undecided, since the lowest states are too close to rank with confidence.", "Occupations of the d shells' natural orbitals, out of 1 for each spin, with U = 1 eV on Cr: Cr, majority 0.99, 0.98, 0.93, 0.42, 0.36 and minority 0.28, 0.25, 0.10 × 2, 0.07.", "The electrons with a U may settle in several states, and this is the lowest that a search found in this cell.", "The crystal comes out as a metal with its U, which suits insulators: a U favours moments, and an order of charges or orbitals that would open a gap can be missed."]}, "run_times": {"relaxation_and_ground_state": ["The learned potential PET-OMat, first guess at the structure, which DFT may not use (8 atoms): 6 s on 4 vCPUs (AMD EPYC).", "r²SCAN+U+rVV10 single point, 13 runs (8 atoms): from 4 s (3×3×3 k-mesh, spin-polarised, light settings) to 12 s (48 k-points, spin-polarised) on 4 vCPUs (AMD EPYC), summing to 89 s.", "r²SCAN+U+rVV10 single point, 22 runs (spin-polarised, light settings): from 5 s (8 atoms, 160 k-points) to 25 s (32 atoms, 60 k-points) on 16 vCPUs (AMD EPYC), summing to 3.3 min.", "r²SCAN+U+rVV10 search for the lowest filling of the orbitals, 2 runs (8 atoms, 20 k-points, spin-polarised, light settings): 7 to 19 s each on 4 vCPUs (AMD EPYC).", "r²SCAN+U+rVV10 relaxation, 4 runs (spin-polarised): from 12 s (8 atoms, 216 k-points, 5 steps) to 29 s (8 atoms, 8×8×8 k-mesh, 6 steps) on 16 vCPUs (AMD EPYC), summing to 90 s.", "r²SCAN+U+rVV10 single point with band energies, 2 runs (8 atoms, 8×8×8 k-mesh, spin-polarised): 10 s (bands at 21 k-points) and 24 s (bands at 366 k-points) on 16 vCPUs (AMD EPYC).", "Together these used 94 vCPU-minutes."]}}